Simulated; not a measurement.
{"formula": "Hf3GeO8", "space_group": "P-43m", "property": "point defect", "of": {"defect": "Hf on Ge's site"}, "method": {"name": "r²SCAN supercell at one k-point, searched from several starting structures in PBEsol, relaxed in VASP, given its energies by single points in our DFT code, corrected for its size, and set against HSE06's band edges", "program": "VASP 6.6.1 for the supercells' structures, with our DFT code for their energies, our DFT code for the band edges and the permittivity, and pydefect 0.10.1 for the correction", "known_error": "This sort of defect wasn't checked systematically, but donors' levels deeper than 0.1 eV were 0.4 eV from measured ones on average, and anion vacancies' 0.6 eV; formation energies were 0.5 eV off for Schottky and Frenkel pairs, nearly all in halides, and a like calculation of neutral oxygen vacancies was 0.8 eV off. All those tests but the oxygen vacancies' had VASP's energies for the supercells, and not our DFT code's. The cells weren't relaxed again in our DFT code, which would usually change the energies only slightly."}, "notes": ["Where Hf has a partly filled d or f shell, its levels are less sure, since r²SCAN misplaces such a shell.", "O₂ is taken as no richer than at 1000 K and 1 bar, and all else is at 0 K.", "The remaining notes are on the crystal's structure and ground state.", "The gap in r²SCAN is typically 20 to 30% too narrow, by our tests."], "caution": "Some of these results are doubtful; see the notes after them.", "structure": {"cell": {"a": 5.036}, "sites": [["Hf", "3c", 0, 0.5, 0.5], ["Ge", "1a", 0, 0, 0], ["O", "4e", 0.2043, 0.2043, 0.2043], ["O", "4e", 0.6997, 0.6997, 0.6997]], "relaxed_in": "r²SCAN", "starting_structure": "a calculated one from the Alexandria database"}, "values": {"host_band_gap_eV": 6.1, "stable_charges": [0], "further_charges_may_be_stable": true, "transition_levels": [], "formation_energy_with_fermi_level_at_valence_band_top_eV": {"0": 0.77}, "formation_energy_with_fermi_level_in_mid_gap_eV": 0.77, "growth_for_these_energies": {"favours_the_defect": "most", "chemical_potentials_from_elements_at_0_K_eV": {"Hf": -5.84, "Ge": 0.0}, "in_equilibrium_with": ["the phases into which the crystal would decompose, in its place", "solid HfO₂ from the Materials Project", "solid HfGeO₄ from the Materials Project"]}}, "ground_state": {"method": "r²SCAN", "program": "our DFT code", "energy_above_hull_meV_per_atom": 13, "magnetic_order": "none"}, "notes_on_the_results": {"notes": ["Charges from +2 to −2 were calculated, in a supercell of 96 atoms whose images lie 10.1 Å apart. There, at one mean-value k-point, away from Γ, VASP relaxed 16 defect structures with PBEsol, and then, with r²SCAN, the best at each charge that the defect held. A relaxation stops, often at its first step in the second functional, once it is predicted to gain under 4 meV more in the first or 8 meV in the second, and that gain is counted. One that runs out of steps may have up to 50 meV left. The size correction (after Kumagai and Oba) uses a static permittivity of 19.7.", "Aligned by the mean electrostatic potential, HSE06's valence-band top lies 0.74 eV below r²SCAN's, and its conduction-band bottom 0.50 eV above r²SCAN's, whose gap is 4.86 eV with the supercell's settings. These values leave out spin–orbit coupling, which hardly changes the ground state's gap. Unless it is said below, a deep level stays put while those edges move, so its depth changes by that edge's shift.", "The formation energies and levels are from single points in our DFT code with r²SCAN, at the same k-point, on the structures that VASP relaxed: the perfect cell's and the defect's at charges of +2, 0 and −2, and also as the trapped hole distorts it. The elements' energies are our DFT code's too, as the chemical potentials are. The structures, the spins, the orbitals that decide which states count and the relaxation that follows a capture are VASP's. So are r²SCAN's own gap and band edges above, and the energy by which the perfect crystal traps a carrier, which therefore compares only roughly with the energies here.", "At a charge of 0, it has 4 O at 1.98 Å, where Ge had 4 O at 1.78 Å. At a charge of +2, it has 7 O at 1.95 to 2.37 Å, where Ge had 4 O at 1.78 Å, and lies 0.3 Å off the site, and one O atom has moved 1.1 Å off its site, and two O have formed a bond of 1.50 Å. At a charge of −2, it has 6 O at 1.98 to 2.37 Å, where Ge had 4 O at 1.78 Å. At a charge of +1 the defect has the localised hole. 68% of its orbital is on one O. The O's 4 bonds to Hf, of 2.12 to 2.48 Å, lengthen by between 0.06 and 0.37 Å. The O moves 0.26 Å relative to those neighbours.", "These energies put the crystal 13 meV per atom above its competing phases of other formulas, which is within the functional's error, so it is taken as level with them, which narrows the chemical potentials' range or fixes them.", "The following capture's numbers are only for information, and aren't settled, since the energy of one of its two charges isn't. At a charge of +1 the defect can capture an electron from the conduction-band bottom, which frees 5.49 eV. The atoms then move, by 3.9 amu^½ Å in mass-weighted distance, and give 1.30 eV to phonons, so the emission peaks at 4.19 eV. Of that relaxation, 0.30 eV is the correction for the cell's size, mostly for the ions' polarisation beyond it. The motion and its forces are only those within the cell. By the forces that set off that motion, the phonons' mean energy is 43 meV, and so the Huang–Rhys factor is 30. That makes the band 0.56 eV wide at half its height in the cold, and 0.68 eV at 300 K. The two states' parabolas cross 3.4 eV up, which is the classical barrier to capture without light. Any error in HSE06's gap passes into these energies.", "These further numbers aren't settled. With a calculated band mass of 4.8 free-electron masses, a hydrogen-like model would bind the hole at a charge of −1 by roughly 0.67 eV, though it doesn't hold for so tight an orbit.", "At a charge of −2, but for the move of the conduction-band bottom to HSE06's, electrons are bound hardly more deeply than in the perfect crystal, if at all, and may lie on the host. So that charge isn't counted. A hole traps itself beside it by 0.63 eV, and in the perfect crystal by 0.71 eV, both by VASP, so the defect hardly binds it, and the energy and levels at a charge of +1 aren't counted. Whether a charge more positive than 0 is stable isn't known, since that turns on an energy that this method can't give. Whether a charge more negative than 0 is stable isn't known, since that turns on an energy that this method can't give.", "These numbers aren't settled, and are only for information. With the Fermi level at the valence-band top, the formation energy came out at −0.36 eV at a charge of +2, 0.16 eV at +1 and 12.28 eV at −2. A localised carrier's energy is from an orbital of the distorted cell without it, and moves with its band edge from r²SCAN to HSE06. Counted from the valence-band top, the runs put the level (+2/+1) at 0.52 eV, the level (+1/0) at 0.61 eV and the level (0/−2) at 5.75 eV.", "Each charge's spin was chosen at a k-point that splits degenerate levels, and in PBEsol unless another came close there, so a higher one may be the true one. An electron that might trap itself beside it wasn't sought. This Hf has no valence electron left to give once the defect's charge is 0, so at +2 the further holes are on the host's atoms. Only the nearest neighbours are listed, so longer bonds may be left out. HSE06 often makes so wide a gap too narrow, by a few tenths of an eV or, in the widest, by over 2 eV, so levels may lie further from one edge or both than is given, and one just inside the true gap may be missed. The edges' error also passes into the formation energies of charged states, and of those with a shallow or localised carrier.", "Another form of this crystal is 1 meV per atom lower, so this one may be unstable to a distortion that this supercell can't hold."]}, "run_times": {"this_property": ["Our DFT code, r²SCAN single point, 6 runs: from 7 s (12 atoms, 5×5×5 k-mesh) to 2.4 min (96 atoms, 1 k-point, charged cell) on 4 vCPUs, summing to 8.4 min.", "Our DFT code, HSE06 single point with band energies (12 atoms, 54 k-points, bands at 1 k-point): 20 s on 16 vCPUs (AMD EPYC).", "Our DFT code, r²SCAN single point with band energies, 2 runs (12 atoms, 128 k-points): 7 s (bands at 4 k-points) and 11 s (bands at 18 k-points) on 4 vCPUs (AMD EPYC).", "Our DFT code, r²SCAN DFPT Γ-point phonons, permittivity and Born charges with their ground state (12 atoms, 5×5×5 k-mesh, further k-points of its own for the field's response): 22 s on 16 vCPUs (AMD EPYC).", "pydefect, finite-size charge corrections, 17 runs: 3 to 7 s each on 4 vCPUs, summing to 56 s.", "Its runs, timed or not, include those on the perfect crystal, and any on an element, but not those behind its hull of competing phases."]}}